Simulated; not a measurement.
{"formula": "Sc4C3", "space_group": "I-43d", "property": "point defect", "of": {"defect": "Zr on Sc's site"}, "method": {"name": "r²SCAN supercell at one k-point, searched from several starting structures in PBEsol, corrected for its size, and set against HSE06's band edges", "program": "VASP 6.6.1, with our DFT code for the band edges and the permittivity, and pydefect 0.10.1 for the correction", "known_error": "Twenty donors' levels were 0.15 eV from measured ones on average, but the seven deeper than 0.1 eV were 0.4 off and the worst 1.4; formation energies were 0.5 eV off for Schottky and Frenkel pairs, nearly all in halides, and a like calculation of neutral oxygen vacancies was 0.8 eV off."}, "notes": ["Where Zr has a partly filled d or f shell, its levels are less sure, since r²SCAN misplaces such a shell.", "A DX centre isn't ruled out, since the search has missed that deep state of charge −1 in other such donors. Only the nearest neighbours are listed, so longer bonds may be left out.", "The remaining notes are on the crystal's structure and ground state.", "In an intermetallic compound, boride, carbide or silicide of a transition metal, the gap in r²SCAN can be too wide as well as too narrow."], "caution": "Some of these results are doubtful; see the notes after them.", "values": {"host_band_gap_eV": 1.01, "stable_charges": [1, 0], "further_charges_may_be_stable": true, "transition_levels": [{"charges": "+1/0", "above_valence_band_eV": 1.01, "below_conduction_band_eV": 0.0, "kind": "shallow donor"}], "formation_energy_with_fermi_level_at_valence_band_top_eV": {"+1": 0.38, "0": 1.39}, "formation_energy_with_fermi_level_in_mid_gap_eV": 0.88, "growth_for_these_energies": {"favours_the_defect": "most", "chemical_potentials_from_elements_at_0_K_eV": {"Zr": -0.99, "Sc": -0.36}, "in_equilibrium_with": ["solid Sc₂C (structure by analogy)", "solid ZrC from the Materials Project"]}}, "structure": {"cell": {"a": 7.203}, "sites": [["Sc", "16c", 0.0491, 0.0491, 0.0491], ["C", "12a", 0.375, 0, 0.25]], "relaxed_in": "r²SCAN", "starting_structure": "a calculated one from the Materials Project"}, "ground_state": {"method": "r²SCAN", "program": "our DFT code", "energy_above_hull_meV_per_atom": 0, "magnetic_order": "none"}, "notes_on_the_results": {"notes": ["Charges from +1 to −3 were calculated, in a supercell of 56 atoms whose images lie 10.2 Å apart. There, at one mean-value k-point, away from Γ, VASP relaxed 16 defect structures with PBEsol, and then, with r²SCAN, the best at each charge that the defect held. A relaxation stops, often at its first step in the second functional, once it is predicted to gain under 4 meV more in the first or 8 meV in the second, and that gain is counted. One that runs out of steps may have up to 50 meV left. The size correction (after Kumagai and Oba) uses a static permittivity of 52.", "Aligned by the mean electrostatic potential, HSE06's valence-band top lies 0.16 eV below r²SCAN's, and its conduction-band bottom 0.27 eV above r²SCAN's, whose gap is 0.58 eV with the supercell's settings. Unless it is said below, a deep level stays put while those edges move, so its depth changes by that edge's shift.", "The level (+1/0) is shallow: no deeper state of its electron was found by a search that began in PBEsol, and a hydrogen-like model with a calculated band mass of 0.38 free-electron masses binds it by under 0.01 eV.", "At a charge of +1, it has 3 C at 2.22 Å, where Sc had 3 C at 2.25 Å.", "With the Fermi level at the valence-band top, the formation energy is 2.57 eV at a charge of −1, 3.80 eV at −2 and 5.06 eV at −3. By these runs those charges are never stable, and in a larger cell the defect may not keep them."]}, "run_times": {"this_property": ["Our DFT code, r²SCAN single point (14 atoms, 4×4×4 k-mesh): 8 s on 4 vCPUs (AMD EPYC).", "Our DFT code, HSE06 single point with band energies (14 atoms, 5×5×5 k-mesh, bands at 2 k-points): 63 s on 16 vCPUs (AMD EPYC).", "Our DFT code, r²SCAN single point with band energies (14 atoms, 5×5×5 k-mesh, bands at 4 k-points): 8 s on 4 vCPUs (AMD EPYC).", "Our DFT code, r²SCAN DFPT Γ-point phonons, permittivity and Born charges with their ground state (14 atoms, 6×6×6 k-mesh, 10×10×10 k-mesh for the density and further k-points of its own for the field's response): 57 s on 16 vCPUs (AMD EPYC).", "pydefect, finite-size charge corrections, 18 runs: 2 to 3 s each on 4 vCPUs (AMD EPYC), summing to 38 s.", "Its runs, timed or not, include those on the perfect crystal, and any on an element, but not those behind its hull of competing phases."]}}